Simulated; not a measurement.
{"formula": "In5Bi", "space_group": "R32", "property": "Bader charges", "method": {"name": "r²SCAN, with Bader's analysis of the density", "program": "our DFT code", "known_error": "In our tests on over 100 crystals, our DFT code's and VASP's mean charges of an element differed by 0.01 e in the median, and by about 0.3 e at most, in perchlorates, where our DFT code's match a calculation with all the electrons."}, "notes": ["A Bader charge is not an oxidation state: in a salt it's usually smaller, and in an alloy it also counts how the atoms share the space.", "Our own script averages the atoms' charges, and gives any maximum of the density on a bond between two like atoms of a non-metal or metalloid to those atoms.", "Electrons between the atoms, as in an electride, count as an atom's unless the density has a maximum there.", "The values leave out spin–orbit coupling."], "caution": "The crystal's structure or ground state is in some doubt; see the notes after the results.", "structure": {"cell": {"a": 5.799, "c": 17.171}, "sites": [["In", "6c", 0, 0, 0.1794], ["In", "9d", 0.3261, 0, 0], ["Bi", "3b", 0, 0, 0.5]], "relaxed_in": "r²SCAN", "starting_structure": "a calculated one, made by putting other elements into a structure from the Materials Project or the Crystallography Open Database and relaxing it with the learned potential PET-OMat"}, "values": {"mean_charges_e": {"In": 0.06, "Bi": -0.3}, "mean_basin_volumes_Å3": {"In": 26.8, "Bi": 32.6}}, "ground_state": {"method": "r²SCAN", "program": "our DFT code", "energy_above_hull_meV_per_atom": 82, "magnetic_order": "none"}, "notes_on_the_results": {"notes": ["The remaining notes are on the crystal's structure and ground state.", "Another structure of this formula, one from Alexandria in space group Cmmm, lies 11 meV per atom below the crystal."]}, "run_times": {"this_property": ["Our DFT code, r²SCAN single point with Bader charges (6 atoms, 675 k-points): 21 s on 4 vCPUs (AMD EPYC)."]}}